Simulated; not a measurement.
{"formula": "La2Ag2Au3", "space_group": "Cmcm", "property": "orbital make-up of the electronic states", "method": {"name": "r²SCAN, with Löwdin's projections of the states", "program": "our DFT code", "known_error": "In our tests on 61 crystals, our DFT code and VASP agreed within 0.05 eV on a centre and 1 point on a share nine times in ten, but another choice of orbitals often changes a share by 10 to 60% of itself, and typically moves a centre by 0.1 eV, or by 0.3 for an early metal's d and 0.7 for a metal's p."}, "notes": ["Our DFT code projects the states on free atoms' orbitals, made orthogonal by Löwdin's method, and our own script averages over energy, so counts and shares are approximate.", "A shell's centre is the mean energy of the middle 80% of its filled states, over all its element's atoms, and its marks are the means around their 10% and 90% points. Its count includes its share of the bonds, so a formally empty shell has one too.", "Energies are from the Fermi level, and states are counted down to −12 eV, or −17 for La 5d. A shell may have gaps between its marks, so its centre is a mean and needn't be a level. Weight in a distant band can pull a mark far out, and the centre too.", "Densities of states are of both spins, and are converged to about 5%, except beside narrow peaks and in dips. Those at the Fermi level are averaged over about 0.1 eV, so beside a steep edge they take in its tail.", "The rest of the states lies in shells that aren't named, such as most elements' outer s, or in no orbital, as between the atoms. Most metals' empty p shells aren't projected on, so their neighbours' counts and shares take in part of that weight.", "The d shell of La is wide enough to take in part of the neighbours' states, so its weight in the filled states and at the Fermi level can be too high.", "The f shell of La is empty in the free atom, so its count is mixed in from other states, and its weight in the filled states and at the Fermi level depends much on the projection.", "These states are calculated without spin–orbit coupling, which would split Au 5d."], "structure": {"cell": {"a": 4.175, "b": 19.851, "c": 8.043}, "sites": [["La", "4c", 0, 0.063, 0.25], ["La", "4c", 0, 0.845, 0.25], ["Ag", "8f", 0, 0.3088, 0.5491], ["Au", "4c", 0, 0.2276, 0.25], ["Au", "8f", 0, 0.4392, 0.0736]], "relaxed_in": "r²SCAN", "starting_structure": "a calculated one from the Alexandria database"}, "values": {"filled_shells": {"La 5d": {"electrons_per_atom": 2.2, "centre_eV": -2.6, "lower_mark_eV": -5.9, "upper_mark_eV": -0.2}, "La 4f": {"electrons_per_atom": 0.2, "centre_eV": -2.3, "lower_mark_eV": -5.5, "upper_mark_eV": -0.2}, "Ag 4d": {"electrons_per_atom": 9.8, "centre_eV": -4.86, "lower_mark_eV": -6.1, "upper_mark_eV": -3.5}, "Au 5d": {"electrons_per_atom": 9.6, "centre_eV": -4.82, "lower_mark_eV": -6.0, "upper_mark_eV": -3.4}}, "states_at_the_fermi_level_per_eV_per_atom": 0.54, "mean_states_per_eV_per_atom_in_ranges_from_the_fermi_level": {"−1.5 to 0 eV": 0.41, "−0.3 to 0 eV": 0.55, "0 to 0.3 eV": 0.57, "0 to 1.5 eV": 1.14}, "shares_at_the_fermi_level_percent": {"La 5d": 52, "La 4f": 7, "Au 5d": 4, "Ag 4d": 2, "the rest": 35}, "states_at_the_fermi_level_per_eV_per_atom_of_its_element": {"La 5d": 0.99, "La 4f": 0.12, "Ag 4d": 0.032, "Au 5d": 0.055}}, "ground_state": {"method": "r²SCAN", "program": "our DFT code", "energy_above_hull_meV_per_atom": 28, "magnetic_order": "none"}, "notes_on_the_results": {"notes": ["Within 1.5 eV of the Fermi level the density of states, per eV and atom and averaged over about 0.1 eV, is highest (4.79) at the upper end of that range. Within 1.5 eV of the Fermi level it is lowest (0.31) at −0.85 eV."]}, "run_times": {"this_property": ["Our DFT code, r²SCAN single point with density of states (14 atoms, 405 k-points, 2,048-point k-mesh for the density of states): 71 s on 16 vCPUs (AMD EPYC)."]}}